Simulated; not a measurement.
{"formula": "SiAsSe", "space_group": "Pnna", "property": "Seebeck coefficient against doping and temperature", "of": {"carriers": "electrons"}, "method": {"name": "Boltzmann equation at a constant relaxation time, on HSE06's bands with spin–orbit coupling, as our own script fitted them to its levels and r²SCAN's", "program": "The DFT code and BoltzTraP2 26.3.1", "known_error": "In our only tests with gaps over 1 eV in r²SCAN, on three oxides and TiCoSb, whose gaps reach 2.2 eV, it fell short of all 14 measured coefficients, typically by a third."}, "notes": ["BoltzTraP2 interpolated the bands from 255 k-points that symmetry leaves distinct, and misses further points near the edges by about 3 meV.", "Each mass is that of one parabolic band with as many electrons and the same conductivity or Seebeck coefficient.", "The values without an axis are for grains of all orientations side by side.", "While one sign of carrier conducts, the coefficient depends on how the relaxation time changes with energy, and not on its length. The second set of values has scattering in proportion to the density of states, which in doped crystals missed measurements by more, nearly always falling short, and sometimes had the wrong sign.", "The highest power factor is sought among the dopings of 10¹⁷ to 10²¹ per cm³ that give the coefficient the carriers' own sign, and leave the Fermi level within 0.5 eV of the gap.", "Doping only moves the Fermi level in the static crystal's bands, which is crude at 10²¹ per cm³. Phonon drag and polarons are left out, and whether the crystal can be so doped or so heated isn't calculated.", "The remaining notes are on the crystal's structure and ground state.", "The gap in r²SCAN+rVV10 is typically 20 to 30% too narrow, by our tests."], "structure": {"cell": {"a": 4.948, "b": 9.898, "c": 12.035}, "sites": [["Si", "4c", 0.25, 0, 0.2348], ["Si", "4d", 0.702, 0.25, 0.25], ["As", "8e", 0.0729, 0.5889, 0.8642], ["Se", "8e", 0.0638, 0.6531, 0.3846]], "relaxed_in": "r²SCAN+rVV10", "starting_structure": "a guess, made by putting other elements into another crystal's structure, and relaxing or resizing it with learned potentials"}, "values": {"net_doping_per_cm3": [1e+18, 1e+19, 1e+20, 1e+21], "seebeck_coefficient_microvolt_per_K": {"300 K": [-584, -389, -211, -73], "600 K": [-693, -495, -300, -121], "900 K": [-744, -546, -349, -161]}, "seebeck_coefficient_with_scattering_by_density_of_states_microvolt_per_K": {"300 K": [-480, -284, -109, -47], "600 K": [-609, -412, -222, -79], "900 K": [-678, -480, -286, -116]}, "seebeck_coefficient_by_axis_microvolt_per_K": {"a": {"300 K": [-582, -386, -210, -77], "600 K": [-698, -500, -306, -130], "900 K": [-753, -555, -358, -172]}, "b": {"300 K": [-593, -397, -218, -75], "600 K": [-694, -496, -300, -114], "900 K": [-737, -539, -341, -149]}, "c": {"300 K": [-577, -381, -200, -48], "600 K": [-669, -471, -275, -90], "900 K": [-715, -517, -320, -131]}}, "conductivity_over_relaxation_time_1e18_per_ohm_m_s": {"300 K": [0.038, 0.38, 3.4, 23], "600 K": [0.025, 0.25, 2.4, 19], "900 K": [0.02, 0.2, 1.9, 17]}, "conductivity_over_relaxation_time_by_axis_1e18_per_ohm_m_s": {"a": {"300 K": [0.065, 0.64, 5.7, 39], "600 K": [0.043, 0.43, 4.2, 34], "900 K": [0.035, 0.35, 3.4, 30]}, "b": {"300 K": [0.034, 0.34, 3.1, 22], "600 K": [0.023, 0.23, 2.3, 18], "900 K": [0.018, 0.18, 1.8, 15]}, "c": {"300 K": [0.016, 0.16, 1.4, 7.8], "600 K": [0.0093, 0.092, 0.88, 5.9], "900 K": [0.0064, 0.064, 0.62, 4.7]}}, "fermi_level_above_the_conduction_band_bottom_eV": {"300 K": [-0.11, -0.05, 0.02, 0.12], "600 K": [-0.29, -0.17, -0.05, 0.1], "900 K": [-0.5, -0.32, -0.14, 0.07]}, "conductivity_mass_in_electron_masses": {"300 K": [0.73, 0.74, 0.83, 1.2], "600 K": [1.1, 1.1, 1.2, 1.5], "900 K": [1.4, 1.4, 1.4, 1.7]}, "seebeck_mass_in_electron_masses": {"300 K": [2.0, 2.1, 2.3, 2.5], "600 K": [2.3, 2.4, 2.4, 2.3], "900 K": [2.3, 2.3, 2.3, 2.3]}, "highest_power_factor_over_relaxation_time_1e10_W_per_m_K2_s": {"300 K": 18, "600 K": 32, "900 K": 44}, "doping_at_that_power_factor_per_cm3": {"300 K": 3e+20, "600 K": 5e+20, "900 K": 8e+20}, "seebeck_coefficient_at_that_power_factor_microvolt_per_K": {"300 K": -140, "600 K": -175, "900 K": -176}, "gap_of_these_bands_eV": 2.74}, "ground_state": {"method": "r²SCAN+rVV10", "program": "dft", "energy_above_hull_meV_per_atom": 0, "magnetic_order": "none"}, "notes_on_the_results": {"notes": ["The bands are r²SCAN's, corrected by a fit to HSE06's own levels at 48 k-points. Near the edges the fit misses a point that is left out of it by about 16 meV, on average.", "The bands have a gap of 2.74 eV, against a gap of 2.31 eV in r²SCAN with spin–orbit coupling.", "Within 0.3 eV of their bottom, the conduction bands have minima at a point near k = (0.17, 0.19, 0) (4 valleys), at a point near k = (0, 0.5, 0.17) (2 valleys, 0.07 eV higher), at the zone-boundary point k = (0, 0, 0.5) (one valley, shared by 2 bands, 0.25 eV higher) and at the zone-boundary point k = (0, 0.5, 0.5) (one valley, 0.29 eV higher). Here k is in the reciprocal axes of the conventional cell. Near the conduction band's bottom the fit misses one of HSE06's own levels by 36 meV, so a valley there may be only the fit's, and the electrons' masses and coefficients may be well off. Valleys with a barrier of under 15 meV between them count as one."]}, "run_times": {"this_property": ["r²SCAN single point (24 atoms, 16 k-points): 14 s on 4 vCPUs (AMD EPYC).", "r²SCAN single point (24 atoms, 72 k-points): 34 s on 16 vCPUs (AMD EPYC).", "r²SCAN single point with band energies, 2 runs (24 atoms, 16 k-points): 20 s (bands at 60 k-points) and 21 s (bands at 50 k-points) on 16 vCPUs (AMD EPYC).", "r²SCAN single point with band energies, 4 runs (24 atoms, 16 k-points, bands at 10 k-points): 18 to 23 s each on 4 vCPUs (AMD EPYC), summing to 79 s.", "r²SCAN+SOC single point with band energies, 9 runs (24 atoms, 16 k-points): from 13 s (bands at 6 k-points) to 2.5 min (bands at 53 k-points) on 16 vCPUs, summing to 12 min.", "Gaussian-process model of a hybrid's correction to the bands, 4 runs: 1 to 3 s each on 4 vCPUs (AMD EPYC), summing to 8 s.", "HSE06+SOC single point with band energies, 7 runs (24 atoms, 8 k-points, bands at 6 k-points, light settings): 2.6 to 4.4 min each on 32 vCPUs (Intel Xeon), summing to 25 min.", "BoltzTraP2, band interpolation and Boltzmann transport (24 atoms, 25 bands, 255 irreducible k-points): 7 s on 4 vCPUs (AMD EPYC).", "BoltzTraP2, band interpolation and search for valleys (24 atoms, 25 bands, 255 irreducible k-points): 4 s on 4 vCPUs (AMD EPYC).", "Together these used 17 vCPU-hours."]}}